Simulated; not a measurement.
{"step": "SiH2Cl* → SiH2* + Cl*", "face": "NiSi(010)", "about": "Part of a network of reactions for the thermal atomic layer deposition of NiSi on itself. The slab was cut from the crystal at rev-vdW-DF2's lattice (a = 5.156, b = 3.364, c = 5.600 Å), and is 6.7 Å thick, with its lowest 40% of atoms held and Ni and Si outermost. In rev-vdW-DF2 its surface energy is 16% above that of the lowest face that was tried, (111), at chemical potentials midway between those of the film's equilibria with its two neighbouring solids. In rev-vdW-DF2's tests of this slab with Cl, CO and an adatom, a finer k-mesh than the energies' moved an energy of adsorption by up to 0.01 eV (0.9%), a wider cell (where the site was the same) by 0.05 eV (3.9%), and more held layers by 0.03 eV (2.3%), where the percentages are of those energies' mean size. Large adsorbates in the wide cell also shift the top atoms sideways, by up to 0.5 Å, which those tests don't cover. ", "method": "Plane-wave PAW DFT in our DFT code. rev-vdW-DF2 made the structures and vibrations, from starts that learned potentials proposed, and r²SCAN+rVV10, optB88-vdW and RPBE are single points on those structures. optB88-vdW is close kin to rev-vdW-DF2, so their agreement shows little, and RPBE has no dispersion, so it binds large fragments too weakly. A star marks what is adsorbed. Each fragment is alone in its cell on a clean face, where a film that grows is crowded and rough. Energies are electronic, with no zero-point energy unless they say so. The slab is Ni40Si40, with its lowest 32 atoms held, in a cell of 1.16 nm² by 22.5 Å, with a dipole correction. Its k-mesh is 2×2 shifted for structures and 3×3 shifted for energies, which are extrapolated from a Gaussian smearing of 0.2 eV. Each energy had a search for lower electronic states. rev-vdW-DF2's also tested for a magnet, and the other methods have spin only where it found one. Wavenumbers are with the slab held still, so by the reduced mass the stretch of a bond to one of its atoms is too low, by up to about half where that atom is much the lighter. Reactants and products are each at their lowest found, and apart, from runs that aren't among those timed here. Atoms count as bonded within 1.22 times the sum of their covalent radii plus 0.1 Å, and hollows of different stacking aren't told apart.", "search": "The learned potential PET-MAD began 18 scans and 40 guesses with the bonds half made, and refined the lowest, which it also tried at 24 other places. Another learned potential climbed from 32 copies of the lowest tops. DFT tried 2 of the lowest paths, and a lower one may exist. Moves between sites and conformers are taken to be faster than the step. One calculator jumped between all these structures, which is the likely cause of any warning on its trajectory's energy.", "known_errors": ["Against 15 barriers of small molecules on Ru, Rh, Ir and NiAl, derived from measurements (three are those of functionals that match molecular beams, one of them RPBE), the mean absolute error was 0.41 eV (46% of the mean size) in rev-vdW-DF2, 0.50 (55%) in r²SCAN+rVV10, 0.35 (39%) in optB88-vdW and 0.16 (18%) in RPBE. On average rev-vdW-DF2 put the 7 from the gas 0.56 eV (77%) too low, the 5 splittings on the surface 0.29 eV (31%) too low and the 3 recombinations 0.28 eV (22%) too high. In rev-vdW-DF2, 29 differences between them of over 0.2 eV (0.87 on average) were 58% off, and 86% had the right sign. So rev-vdW-DF2 missed our pass mark (0.2 eV and 25%, with differences under 50% off and 85% right in sign). RPBE met it. Trends between faces are barely tested. No measured case had a halogen, a precursor or a large ligand, or was on Mo or a silicide.", "A random 162 steps were searched again on PET-MAD alone, about three times as hard and from another seed. In rev-vdW-DF2 its top was over 0.1 eV lower (about 14% of a typical barrier) in 24, and that much higher in 11. Only 10 of the lower ones were converged saddles that lead to the products, and those were at most 0.5 eV lower.", "As a test of the program alone, VASP made r²SCAN+rVV10 single points on the same structures for 1099 steps of smaller fragments without spin. Its barriers differed from our DFT code's by a mean 0.004 eV (0.6% of their mean size), and by at most 0.03."], "outcome": "The top is a saddle that was converged on DFT's forces, with a negative curvature along its mode. DFT relaxations from its two sides gave the structures before and after it. Those could stop at 0.05 eV/Å, so either may be a shelf and no true minimum.", "top_above_the_reactants_eV": {"rev-vdW-DF2": 0.02, "r²SCAN+rVV10": 0.01, "optB88-vdW": 0.04, "RPBE": 0.11, "range": "0.10 eV, of values near zero (0.03 eV without RPBE)"}, "reaction_energy_eV": {"rev-vdW-DF2": -0.69, "r²SCAN+rVV10": -0.92, "optB88-vdW": -0.66, "RPBE": -0.59, "range": "0.33 eV, 46% of their mean size (0.26 eV without RPBE)", "signs": "agree"}, "rates": {"about": "By transition-state theory, at kT/h over the highest in free energy of the top and the two sides, with no tunnelling, diffusion or count of equivalent paths. Where two fragments meet, a constant is per site, and is to be multiplied by both coverages. The adsorbate's atoms vibrate harmonically on a rigid slab, with imaginary modes and those under 50 cm⁻¹ raised to that, which understates the entropy of what is loosely bound.", "°C": [200, 300, 400], "forward": {"rev-vdW-DF2_zero_point_change_to_the_top_eV": -0.01, "rev-vdW-DF2_prefactor_over_the_top_at_300_°C_per_s": "1.1e+12", "log10_rate_constant_per_s": {"rev-vdW-DF2": [12.0, 12.0, 12.0], "r²SCAN+rVV10": [12.1, 12.1, 12.1], "optB88-vdW": [11.7, 11.8, 11.8], "RPBE": [11.0, 11.2, 11.3], "range": [1.1, 0.9, 0.8], "range_without_RPBE": [0.4, 0.3, 0.3]}}, "backward": {"rev-vdW-DF2_zero_point_change_to_the_top_eV": 0.01, "rev-vdW-DF2_prefactor_over_the_top_at_300_°C_per_s": "2.9e+12", "log10_rate_constant_per_s": {"rev-vdW-DF2": [4.8, 6.2, 7.1], "r²SCAN+rVV10": [2.4, 4.2, 5.4], "optB88-vdW": [4.9, 6.2, 7.1], "RPBE": [4.9, 6.3, 7.2], "range": [2.5, 2.1, 1.8], "range_without_RPBE": [2.5, 2.0, 1.7]}}}, "in_rev-vdW-DF2": {"apart": {"SiH2Cl*": "Si to 1 Ni and 1 Si; H to 1 Ni", "Cl*": "Cl to 1 Si", "SiH2*": "Si to 1 Ni and 2 Si; H to 1 Ni"}, "along_the_path": {"before": {"eV_against_the_top_on_the_structures_mesh": -0.03, "parting_Si1–Cl4_Å": 2.11, "bonded": "Si to 1 Ni and 1 Si; H to 1 Ni"}, "top": {"eV_against_the_top_on_the_structures_mesh": 0.0, "parting_Si1–Cl4_Å": 2.19, "bonded": "Si to 1 Ni and 2 Si; H to 1 Ni"}, "after": {"eV_against_the_top_on_the_structures_mesh": -0.73, "parting_Si1–Cl4_Å": 3.54, "bonded": "Si to 1 Ni and 2 Si; H to 1 Ni; Cl to 1 Si"}}, "at_the_top": {"bonds_to_the_slab_Å": {"Si1–Si(s)": [2.36, 2.91], "Si1–Ni(s)": [2.43], "H2–Ni(s)": [1.61]}, "own_bonds_Å": {"Si1–H2": 1.64, "Si1–H3": 1.49, "Si1–Cl4": 2.19}, "bader_charge_e": -0.19, "bader_charges_e": {"Si1": 1.64, "H2": -0.52, "H3": -0.62, "Cl4": -0.7}, "work_function_eV": {"clean": 5.01, "with_it": 5.0}, "d_band_centre_of_the_bonded_atoms_when_clean_eV": -1.77, "largest_move_of_a_slab_atom_Å": 0.21, "wavenumbers_cm-1": "20i 77 105 201 291 358 481 634 700 1317 1459 2142", "structure_Å": "Si1 0.00 0.00 1.67; H2 1.63 -0.19 1.69; H3 -0.36 -0.86 2.84; Cl4 0.05 2.00 2.55; Si(s) 0.36 -2.36 0.01; Si(s) -1.64 0.37 0.03; Ni(s) 1.79 -0.51 0.11"}}, "run_times": ["a search for a fragment's poses with the learned potential PET-MAD (84 atoms): 160 s on 16 vCPUs (Intel Xeon).", "a search for a step's saddles with the learned potential PET-MAD (84 atoms): 386 s on 16 vCPUs (AMD EPYC).", "rev-vdW-DF2 search for a saddle and its ends in our DFT code, with the learned potential PET-MAD choosing the steps, 2 runs (84 atoms): 386 to 389 s each on 16 vCPUs (AMD EPYC).", "rev-vdW-DF2 relaxation of a slab in our DFT code (80 atoms): 40 s on 16 vCPUs (Intel Xeon).", "rev-vdW-DF2 single point on a slab in our DFT code, with a search for lower electronic states, 3 runs (80 to 84 atoms): 25 to 352 s each on 16 vCPUs (AMD EPYC, Intel Xeon).", "r²SCAN+rVV10 single point on a slab in our DFT code, with a search for lower electronic states, 2 runs (80 to 84 atoms): 243 to 431 s each on 16 vCPUs (Intel Xeon).", "optB88-vdW single point on a slab in our DFT code, with a search for lower electronic states, 2 runs (80 to 84 atoms): 35 to 48 s each on 16 vCPUs (AMD EPYC, Intel Xeon).", "RPBE single point on a slab in our DFT code, with a search for lower electronic states, 2 runs (80 to 84 atoms): 28 to 43 s each on 16 vCPUs (AMD EPYC).", "searches for saddles and their ends with a learned potential, and not DFT (84 atoms): 23 s on one shared H100.", "rev-vdW-DF2 force constants of an adsorbate by finite differences in our DFT code (84 atoms): 259 s on 16 vCPUs (AMD EPYC)."]}